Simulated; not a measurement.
{"fragment": "H", "formula": "H", "covered_by": "F*, 10 in the cell, or 9.8 a nm²", "face": "Ru(0001)", "about": "Part of a network of reactions for the thermal atomic layer deposition of Ru on itself. The slab was cut from the crystal at rev-vdW-DF2's lattice (a = 2.711, c = 4.276 Å), and is 6.4 Å thick, with its lowest 50% of atoms held. In rev-vdW-DF2's tests of this slab with Cl, CO and an adatom, a finer k-mesh than the energies' moved an energy of adsorption by up to 0.01 eV (0.5%), a wider cell (where the site was the same) by 0.01 eV (0.6%), and more held layers by 0.07 eV (3.3%), where the percentages are of those energies' mean size.", "method": "Plane-wave PAW DFT in our DFT code. rev-vdW-DF2 made the structures and vibrations, from starts that learned potentials proposed, and r²SCAN+rVV10, optB88-vdW and RPBE are single points on those structures. optB88-vdW is close kin to rev-vdW-DF2, so their agreement shows little. RPBE has no dispersion, so it binds large fragments too weakly, to the slab and to each other. A star marks what is adsorbed. Energies are electronic, with no zero-point energy unless they say so. PET-MAD ran with D3 dispersion. The slab is Ru64, with its lowest 32 atoms held, in a cell of 1.02 nm² by 22.5 Å, with a dipole correction. Its k-mesh is 2×2 shifted for structures and 3×3 shifted for energies, which are extrapolated from a Gaussian smearing of 0.2 eV. Each energy had a search for lower electronic states. rev-vdW-DF2's also tested for a magnet, and the other methods have spin only where it found one. In a bond or a structure the slab's atoms are marked (s) and the layer's (l), and z is from the slab's highest atom under the layer alone. Atoms count as bonded within 1.22 times the sum of their covalent radii plus 0.1 Å, and hollows of different stacking aren't told apart. Wavenumbers are with the slab held still, so by the reduced mass the stretch of a bond to one of its atoms is too low, by up to about half where that atom is much the lighter. The layer is held still too, so the stretch of a heavy atom's bond to one of its light atoms can be several times too low. The layer's copies are spectators, and whatever the equation names is added to them. Every structure has that same count, which stay whole on the slab but are arranged anew, and its energy is taken against the layer alone, as its own search arranged it, which needn't be the lowest way. What is added can squeeze the spectators into the rest of a small cell, which can cost more than on a wide face at this coverage. Only a metal atom that is added, bare or in a complex, may bond to spectators, and not if one of its ligands is their like. Any other bond to one counts as another species, and so as another step. Whether such a layer would form, or last at a process's temperature, isn't tested here.", "the_layer_alone_in_rev-vdW-DF2": {"copies_by_their_bonds": {"F to 3 Ru": 6, "F to 1 Ru": 4}}, "known_errors": ["Against 9 binding energies of H, O and small molecules on Ru, Rh and Ir, derived from measurements, the mean absolute error was 0.33 eV (29% of the mean size) in rev-vdW-DF2, 0.49 (43%) in r²SCAN+rVV10, 0.33 (29%) in optB88-vdW and 0.29 (25%) in RPBE. In rev-vdW-DF2, all of them were too strong. RPBE's error is mostly that of NH₃ and two alkanes, which it binds too weakly or not at all. In rev-vdW-DF2, 7 differences between them of over 0.2 eV (0.61 on average) were 25% off, and 100% had the right sign. So rev-vdW-DF2 missed our pass mark (0.2 eV and 25%, with differences under 50% off and 85% right in sign). Trends between faces are barely tested. No measured case had a halogen, a precursor or a large ligand, or was on Mo or a compound.", "That check is of clean faces. Among spectators only two values were checked, water's binding among O on Ru and CO's barrier to burning among O on Rh (with 0.44 of a layer, against the measured 0.5), and the mean absolute error was 0.18 eV (20% of the mean size) in rev-vdW-DF2, 0.33 (37%) in r²SCAN+rVV10, 0.18 (21%) in optB88-vdW and 0.27 (30%) in RPBE. These are too few for a pass.", "A lower arrangement may exist. A fragment that is no step's reactant has seldom had such a start.", "Of 161 random states and tops on covered faces, a search twice as long from another seed found one lower by over 0.1 eV for 29 (18%), by 1.12 eV at most, and only a higher one for 25. It found one for 1 of the 2 that had none.", "In 14 random cases with no spin in the narrower cells, VASP's r²SCAN+rVV10 gave the saddles' heights over their two ends within 0.008 eV of this program's on average (1.0% of their mean size), and 0.04 eV at worst."], "search": "The learned potential PET-MAD relaxed 56 starts, and then 32 changes to the lowest. Another learned potential relaxed the lowest again. DFT relaxed 3 of the proposed structures.", "reaction": "0.5 H2(g) → H*", "its_energy_eV": {"covered": {"rev-vdW-DF2": -0.41, "r²SCAN+rVV10": -0.5, "optB88-vdW": -0.36, "RPBE": -0.24, "range": "0.26 eV, 69% of their mean size (0.14 eV without RPBE)", "signs": "agree"}, "clean": {"rev-vdW-DF2": -0.62, "r²SCAN+rVV10": -0.73, "optB88-vdW": -0.56, "RPBE": -0.47}}, "rise_from_the_clean_face_eV": {"rev-vdW-DF2": 0.21, "r²SCAN+rVV10": 0.23, "optB88-vdW": 0.2, "RPBE": 0.23, "range": "0.03 eV, 14% of their mean size (0.03 eV without RPBE)", "signs": "agree"}, "in_rev-vdW-DF2": {"bonded": "H to 3 Ru", "bonded_on_the_clean_face": "H to 3 Ru", "bonds_to_the_slab_Å": {"H1–Ru(s)": [1.87, 1.87, 1.9]}, "bader_charge_e": -0.21, "work_function_eV": {"the_layer_alone": 7.27, "with_it": 7.29}, "wavenumbers_cm-1": "811 879 1097", "to_the_nearest_spectators_Å": ["H1–F(l) 3.13", "H1–F(l) 3.15", "H1–F(l) 3.22"], "structure_Å": "H1 0.00 0.00 0.91; Ru(s) -1.42 -0.78 -0.02; Ru(s) 1.41 -0.80 -0.02; Ru(s) -0.03 1.66 -0.02; F(l) -2.67 -1.47 1.61; F(l) 2.63 -1.60 1.60; F(l) -0.12 3.14 1.60"}, "run_times": ["a search for a fragment's layers with the learned potential PET-MAD (88 atoms): 1,569 s on 16 vCPUs (AMD EPYC).", "anneals by molecular dynamics, and relaxations with a learned potential, and not DFT (74 atoms): 100 s on one shared H100.", "relaxations with a learned potential, and not DFT, 2 runs (74 to 75 atoms): 1 s each on one shared H100.", "rev-vdW-DF2 relaxation of a slab in our DFT code, 7 runs (74 to 75 atoms): 46 to 286 s each on 16 vCPUs (AMD EPYC, Intel Xeon).", "rev-vdW-DF2 single point on a slab in our DFT code, with a search for lower electronic states, 3 runs (74 to 75 atoms): 87 to 396 s each on 16 vCPUs (AMD EPYC, Intel Xeon).", "a search for a fragment's poses with the learned potential PET-MAD (65 atoms): 41 s on 16 vCPUs (AMD EPYC).", "a search for a fragment's poses among spectators with the learned potential PET-MAD (75 atoms): 177 s on 16 vCPUs (Intel Xeon).", "r²SCAN+rVV10 single point on a slab in our DFT code, with a search for lower electronic states, 2 runs (74 to 75 atoms): 110 to 126 s each on 16 vCPUs (AMD EPYC).", "optB88-vdW single point on a slab in our DFT code, with a search for lower electronic states, 2 runs (74 to 75 atoms): 39 to 52 s each on 16 vCPUs (AMD EPYC).", "RPBE single point on a slab in our DFT code, with a search for lower electronic states, 2 runs (74 to 75 atoms): 26 to 39 s each on 16 vCPUs (AMD EPYC).", "rev-vdW-DF2 force constants of an adsorbate by finite differences in our DFT code (75 atoms): 81 s on 16 vCPUs (AMD EPYC)."]}